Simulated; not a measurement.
{"formula": "ScInCl6", "space_group": "C2", "property": "refractive index and optical absorption", "method": {"name": "r²SCAN+rVV10 by independent particles, moved to HSE06's gap, without excitons, local fields, phonons or spin–orbit coupling", "program": "dft", "known_error": "In our tests on 54 crystals with direct gaps over 1.2 eV, it missed the refractive index measured below the gap by 3% on average, while Abbe numbers were about a quarter too high, and absorption near the edge was often only half the measured."}, "notes": ["Local fields would lower the index and the absorption most for light polarised perpendicular to its layers. In our tests on four layered semiconductors, that index less the one within the layers was 0.2 to 0.6 too high, so a large birefringence may be half the real one, and a small one many times too small or of the wrong sign.", "The onsets rest on HSE06's gap, which is too narrow in such halides, and leave out excitons, which lower a real edge and so take back part of that error. In our tests on five, that gap lay from 1.5 eV under the measured edge of absorption to 0.3 above it.", "The remaining notes are on the crystal's structure and ground state.", "The gap of a halide in r²SCAN+rVV10 is typically 25 to 35% too narrow, by our tests."], "structure": {"cell": {"a": 6.39, "b": 11.047, "c": 6.274, "beta": 109.55}, "sites": [["Sc", "2a", 0, 0, 0], ["In", "2a", 0, 0.3327, 0], ["Cl", "4c", 0.2237, 0.1645, 0.2446], ["Cl", "4c", 0.2419, 0.9911, 0.76], ["Cl", "4c", 0.2475, 0.344, 0.7594]], "relaxed_in": "r²SCAN+rVV10", "starting_structure": "a calculated one from the Open Quantum Materials Database"}, "values": {"refractive_index_at_long_wavelengths": 1.84, "electronic_permittivity": 3.37, "refractive_index_at_589_nm": 1.88, "refractive_index_at_589_nm_by_polarisation": {"perpendicular to the ab plane": 1.85, "along a": 1.89, "along b": 1.89}, "birefringence_at_long_wavelengths": 0.038, "birefringence_at_589_nm": 0.044, "abbe_number": 29, "onset_of_direct_absorption_at_1_per_μm_eV": 4.95, "onset_above_band_gap_eV": 0.11, "onset_of_direct_absorption_at_10_per_μm_eV": 5.03, "direct_absorption_at_589_nm_per_μm": 0, "efficiency_of_an_ideal_solar_cell_0.5_μm_thick_by_direct_absorption_percent": 0.0}, "ground_state": {"method": "r²SCAN+rVV10", "program": "dft", "energy_above_hull_meV_per_atom": 12, "magnetic_order": "none"}, "notes_on_the_results": {"notes": ["Every transition is moved up by 0.95 eV, which makes the least direct gap 4.86 eV, as in HSE06. The band gap in HSE06 is 4.83 eV, and without phonons nothing is absorbed between the two.", "The transition across r²SCAN+rVV10's least direct gap, at Γ, is weak: its Kane energy 2|p|²/m is 0.06 eV, as a mean over polarisations. The first transition at that point whose mean Kane energy is 1 eV or more lies 0.15 eV higher.", "The polarisations' onsets lie close together: their spread, from where one reaches 1 per μm to where all do, is 0.04 eV.", "Up to 12 eV, the mean ε₂, smoothed by 0.1 eV, has peaks of 3.3 at 5.7 eV, 4.3 at 7.5 eV and 4.5 at 9.8 eV."]}, "run_times": {"this_property": ["HSE06 single point with band energies (8 atoms, 3×3×3 k-mesh, bands at 8 k-points): 9 s on 16 vCPUs (Intel Xeon).", "r²SCAN+rVV10 single point with independent-particle optics (8 atoms, 100 k-points, 77 bands, k·p interpolation between the k-points): 25 s on 4 vCPUs (AMD EPYC).", "r²SCAN+rVV10 single point with independent-particle optics (8 atoms, 100 k-points, 1 k-point for the optics, 25 empty bands): 38 s on 4 vCPUs (Intel Xeon).", "Together these used 6.6 vCPU-minutes."]}}